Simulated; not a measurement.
{"formula": "C4H2Cl2N4O2", "space_group": "C2/c", "property": "point defect", "of": {"defect": "O vacancy", "site": ["O", "8f", 0.0212, 0.4501, 0.3926]}, "method": {"name": "r²SCAN+rVV10 supercell at one k-point, searched from several starting structures in PBEsol, corrected for its size, and set against HSE06's band edges", "program": "VASP 6.6.1, with our DFT code for the band edges and the permittivity, and pydefect 0.10.1 for the correction", "known_error": "Seven anion vacancies' levels were 0.6 eV from measured ones on average; formation energies were 0.5 eV off for Schottky and Frenkel pairs, nearly all in halides, and a like calculation of neutral oxygen vacancies was 0.8 eV off."}, "notes": ["Charges from +4 to −2 were calculated, in a supercell of 112 atoms whose images lie 9.3 Å apart. There, at one mean-value k-point, away from Γ, VASP relaxed 13 defect structures with PBEsol, and then, with r²SCAN+rVV10, the best at each charge that the defect held. A relaxation stops, often at its first step in the second functional, once it is predicted to gain under 4 meV more in the first or 8 meV in the second, and that gain is counted. One that runs out of steps may have up to 50 meV left. The size correction (after Kumagai and Oba) uses a static permittivity of 2.9 to 4.5 by axis. Of two sites it is on the one that is lowest at a charge of +2, by 0.09 eV in PBEsol. Its other charges were started only there, and on another site its levels may differ.", "The remaining notes are on the crystal's structure and ground state.", "In a crystal of molecules, the gap in r²SCAN+rVV10 was typically 35 to 45% narrower than by G₀W₀ in our tests."], "caution": "Some of these results are doubtful; see the notes after them.", "values": {"stable_charges": null, "transition_levels": null, "formation_energy_with_fermi_level_at_valence_band_top_eV": null, "formation_energy_with_fermi_level_in_mid_gap_eV": null}, "structure": {"cell": {"a": 17.511, "b": 6.495, "c": 13.884, "beta": 115.71}, "sites": [["C", "8f", 0.1128, 0.4314, 0.1173], ["C", "8f", 0.1426, 0.3839, 0.6735], ["C", "8f", 0.1639, 0.3381, 0.0718], ["C", "8f", 0.2523, 0.3869, 0.6317], ["H", "8f", 0.0979, 0.0745, 0.0115], ["H", "8f", 0.1874, 0.1211, 0.9858], ["O", "8f", 0.0212, 0.4501, 0.3926], ["O", "8f", 0.022, 0.1569, 0.0758], ["N", "8f", 0.0335, 0.3415, 0.1002], ["N", "8f", 0.148, 0.1618, 0.0195], ["N", "8f", 0.2132, 0.2932, 0.6827], ["N", "8f", 0.2334, 0.4405, 0.0784], ["Cl", "8f", 0.0934, 0.2628, 0.7404], ["Cl", "8f", 0.1593, 0.238, 0.3646]], "relaxed_in": "r²SCAN+rVV10", "starting_structure": "a measured one from the Crystallography Open Database"}, "ground_state": {"method": "r²SCAN+rVV10", "program": "our DFT code", "energy_above_hull_meV_per_atom": 369, "magnetic_order": "none"}, "notes_on_the_results": {"notes": ["The band edges are HSE06's, by our DFT code, 3.5 eV apart. Aligned by the mean electrostatic potential, HSE06's valence-band top lies 0.41 eV below r²SCAN+rVV10's, and its conduction-band bottom 0.43 eV above r²SCAN+rVV10's, whose gap is 2.67 eV with the supercell's settings. Unless it is said below, a deep level stays put while those edges move, so its depth changes by that edge's shift.", "The defect's levels aren't settled, since at a charge of +2 a run didn't finish or didn't settle.", "The study goes on without counting those runs of the defect, so none of the numbers below is settled. That leaves no calculated state at a charge of +2, though one there may be stable. It may lie far lower, so any formation energy below may be far too high, and any charge beyond those that were calculated is a guess. As the Fermi level rises through the gap, the defect's charge goes from +1 to 0. (+1/0) lies 0.56 eV above the valence-band top and 2.94 eV below the conduction-band bottom.", "At a charge of +1, with one unpaired electron and 86% of the atoms' spin on one O and one N, its nearest N (at first 1.23 Å away) moves about 0.2 Å outwards. At a charge of 0, its nearest N (at first 1.23 Å away) moves about 0.05 Å inwards.", "Formation energy, not settled: −0.78 eV with the Fermi level in mid-gap (−1.34 eV at the valence-band top and −0.78 eV at the conduction-band bottom), with a chemical potential, counted from the element at 0 K, of −2.08 eV for O, in equilibrium with elemental C, solid C₂Cl₆ from the Materials Project and solid CO₂ from the Materials Project. By these energies the crystal can't form from Cl₂, H₂, N₂ and O₂ at 1000 K and 1 bar (−1.20 eV for Cl, −0.71 eV for H, −1.03 eV for N and −1.10 eV for O), so, of the growths that its competing phases allow, the one that needs the least of those gases is taken, whether or not it is the best. Where the energy is below zero, the defect would form until it had moved the Fermi level. These energies put the crystal 357 meV per atom above its competing phases of other formulas, so it is taken as level with them, which narrows the chemical potentials' range or fixes them.", "At a charge of +1 the defect can capture an electron from the conduction-band bottom, which frees 2.94 eV. Its luminescence isn't settled, since its levels aren't, so these numbers are only for information. The atoms then move, by 2.8 amu^½ Å in mass-weighted distance, and give 0.84 eV to phonons, so the emission peaks at 2.10 eV. Of that relaxation, 0.10 eV is the correction for the cell's size, mostly for the ions' polarisation beyond it. The motion and its forces are only those within the cell. By the forces that set off that motion, the phonons' mean energy is 126 meV, and so the Huang–Rhys factor is 6.7. That makes the band 0.77 eV wide at half its height in the cold, and 0.77 eV at 300 K. The two states' parabolas cross 1.3 eV up, which is the classical barrier to capture without light. Any error in HSE06's gap passes into these energies.", "The remaining notes are on the crystal's structure and ground state.", "Its volume ends 7% smaller than in the measured structure from which it began. The calculation leaves out thermal and zero-point expansion."]}, "run_times": {"this_property": ["Our DFT code, r²SCAN single point, 2 runs (56 atoms): 17 s (24 k-points) and 31 s (72 k-points) on 16 vCPUs (Intel Xeon).", "Our DFT code, r²SCAN single point with band energies, 4 runs (56 atoms): from 8 s (24 k-points, bands at 10 k-points) to 28 s (24 k-points, bands at 52 k-points) on 16 vCPUs, summing to 70 s.", "Our DFT code, HSE06 single point with band energies (56 atoms, 16 k-points, bands at 2 k-points): 7.0 min on 32 vCPUs (AMD EPYC).", "Our DFT code, r²SCAN DFPT Γ-point phonons, permittivity and Born charges with their ground state (56 atoms, 24 k-points, further k-points of its own for the field's response): 4.6 min on 16 vCPUs (Intel Xeon).", "pydefect, finite-size charge corrections, 15 runs: 1 to 4 s each on 4 vCPUs, summing to 34 s.", "Its runs, timed or not, include those on the perfect crystal, and any on an element, but not those behind its hull of competing phases."]}}